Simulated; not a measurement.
{"formula": "Ba3EuNb2O9", "space_group": "P-3m1", "property": "Bader charges", "method": {"name": "r²SCAN, with Bader's analysis of the density", "program": "our DFT code", "known_error": "In our tests on over 100 crystals, our DFT code's and VASP's mean charges of an element differed by 0.01 e in the median, and by about 0.3 e at most, in perchlorates, where our DFT code's match a calculation with all the electrons."}, "notes": ["A Bader charge is not an oxidation state: in a salt it's usually smaller, and in an alloy it also counts how the atoms share the space.", "Our own script averages the atoms' charges, and gives any maximum of the density on a bond between two like atoms of a non-metal or metalloid to those atoms.", "Electrons between the atoms, as in an electride, count as an atom's unless the density has a maximum there.", "The remaining notes are on the crystal's structure and ground state.", "r²SCAN can make the volume of a compound of divalent Eu 5% too small. It also binds trivalent Eu too weakly, by about 0.6 eV for each Eu atom beyond its usual error, in our test against measurement.", "r²SCAN can choose the wrong magnetic order in a metal."], "caution": "The crystal's structure or ground state is in some doubt; see the notes after the results.", "values": {"mean_charges_e": {"Ba": 1.59, "Eu": 1.76, "Nb": 2.77, "O": -1.34}, "mean_basin_volumes_Å3": {"Ba": 23.3, "Eu": 15.4, "Nb": 9.1, "O": 14.0}}, "structure": {"cell": {"a": 5.964, "c": 7.442}, "sites": [["Ba", "1a", 0, 0, 0], ["Ba", "2d", "1/3", "2/3", 0.3167], ["Eu", "1b", 0, 0, 0.5], ["Nb", "2d", "1/3", "2/3", 0.8348], ["O", "3e", 0.5, 0, 0], ["O", "6i", 0.1777, 0.8223, 0.6926]], "relaxed_in": "r²SCAN", "starting_structure": "a guess, made by putting other elements into another crystal's structure, and relaxing or resizing it with learned potentials"}, "ground_state": {"method": "r²SCAN", "program": "our DFT code", "energy_above_hull_meV_per_atom": 0, "magnetic_order": "ferromagnetic"}, "notes_on_the_results": {"notes": ["The remaining notes are on the crystal's structure and ground state.", "Its Eu has a moment of about 6 μB, which marks it as trivalent, or nearly so. The real trivalent ion has no moment in its ground state, since its orbital moment, which is left out here, cancels its spin. r²SCAN also puts its one empty majority-spin 4f level at or just above the Fermi level, which closes any real gap or makes it far too narrow.", "r²SCAN puts europium's filled 4f states too high, which often closes a gap, and then makes its magnetic order unreliable. In that functional the crystal's electrons nearly fill whole bands, so the real one may well be a semiconductor."]}, "run_times": {"this_property": ["Our DFT code, r²SCAN single point with Bader charges (15 atoms, 576 k-points, spin-polarised): 36 s on 16 vCPUs (AMD EPYC)."]}}